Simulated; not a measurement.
{"title": "First ligand exchange, on β-Si₃N₄(0001) with 6.0 NH₂ and 6.0 NH per nm²: InMe₃ binds at N–H and loses Me as CH₄", "sort": "first ligand exchange", "process": "Steps of this sort occur in a precursor's half-cycle of atomic layer deposition. These molecules and this surface are one of many combinations that were calculated for comparison, and need not be a working process.", "equation": "N–H* + InMe₃ → N–InMe₂* + CH₄", "notation": "A star marks what is bound to the surface. Me is methyl.", "surface": "β-Si₃N₄(0001) with 6.0 NH₂ and 6.0 NH per nm²", "molecules": ["InMe₃, trimethylindium (TMIn)", "CH₄, methane"], "series": [{"series": "on several surfaces: InMe₃ binds at X–H and loses Me as CH₄", "what_changes": "the surface", "here": "β-Si₃N₄(0001) with 6.0 NH₂ and 6.0 NH per nm²"}, {"series": "on β-Si₃N₄(0001) with 6.0 NH₂ and 6.0 NH per nm²: MMe₃ binds at N–H and loses Me as CH₄", "what_changes": "the central atom M", "here": "In"}, {"series": "on β-Si₃N₄(0001) with 6.0 NH₂ and 6.0 NH per nm²: InL₃ binds at N–H and loses L as HL", "what_changes": "the ligand L", "here": "Me"}, {"series": "on β-Si₃N₄(0001) with 6.0 NH₂ and 6.0 NH per nm²: a precursor of In binds at N–H and loses Me as CH₄", "what_changes": "the rest of the precursor", "here": "InMe₃"}, {"series": "on β-Si₃N₄(0001) with 6.0 NH₂ and 6.0 NH per nm²: InMe₃ loses one Me after another, the first as it arrives from the gas", "what_changes": "the number of ligands already lost", "here": 0}], "method": {"slab": "The slab was cut from the bulk crystal, with five atomic planes. Its lowest layers are held at the bulk's places, and their cut bonds are capped with H. Its top was annealed with the learned potential PET-MAD-S 1.6, and r²SCAN+rVV10 then chose among several forms. The cell has r²SCAN+rVV10's own lattice constants. The crystal's own narrow channels run straight through the slab, to its held back. For this record DFT relaxed all but the 60 held atoms of the slab's 159 (Si₄₅N₆₉H₄₅), in a periodic cell of 13.16 by 13.16 Å at 120° (1.50 nm²) that is 25 Å high.", "dft": "Plane-wave PAW DFT in our DFT code, with a cutoff of 510 eV (around which the plane waves fade out), the Γ point alone, Gaussian smearing of 0.01 eV and a dipole correction. Each gas is one molecule in a box, at the same cutoff. Structures were converged on r²SCAN+rVV10's own forces, to 0.03 eV/Å unless a doubt says otherwise, by our optimiser, in which a learned potential only chooses the next point. Each energy is then a single point with a search for lower electronic states, magnetic ones included. The values in HSE06-D3(BJ), rev-vdW-DF2, RPBE and ωB97M-V are such single points on r²SCAN+rVV10's structures, and not those methods' own minima or saddles. RPBE has no dispersion term, so can put a state that dispersion binds, as it does a large adsorbed molecule, far too high.", "search": "Paths were searched with the potential PET-MAD (PET-MAD-S 1.6, learned from r²SCAN without spin), with D3(BJ) added. From 18 choices of reacting atoms it relaxed 219 poses with the bonds half made, tried to climb from 32 of them to saddles, and drove the bonds from 20 other starts, and found 45 paths, repeats included. The choices were of these sorts: at an NH₂ bonded to one Si, with that group's own hydrogen; at an NH bonded to two Si, with that group's own hydrogen; at an NH₂ bonded to one Si, with the proton of a neighbour, an NH bonded to two Si; at an NH bonded to two Si, with the proton of a neighbour, an NH₂ bonded to one Si; at an NH bonded to two Si, with that group's own hydrogen, from a start that also touches an NH₂ bonded to one Si; at an NH₂ bonded to one Si, with that group's own hydrogen, from a start that also touches an NH bonded to two Si; at an NH₂ bonded to one Si, with that group's own hydrogen, from a start that also touches an NH₂ bonded to one Si. A second learned potential made 189 further searches for saddles and relaxed 200 poses of the adsorbed gas. The path that is given began as the second potential's proposal. 8 of the lowest paths were then tried in DFT. The record gives one that runs downhill from the gas if there is one, and otherwise the lowest, preferring those without side reactions. Each saddle has a negative curvature in DFT, and was followed down on both sides. A lower path, or another reaction altogether, may exist. Any barrier between the gas and the path's start wasn't searched for in DFT.", "clusters": "A value “on a cluster” is the slab's in ωB97M-V, plus the named method's less ωB97M-V's on C3H14InNSi, which is cut from each structure around the reacting atoms, with H on its 3 cut bonds. A gas is its own cluster. Those runs are our DFT code's, all-electron and scalar-relativistic, with the functionals in x2c-TZVPPall with added diffuse functions, and with no counterpoise correction. CCSD(T) is on restricted Hartree–Fock orbitals, with a frozen core and frozen natural orbitals, in x2c-TZVPPall, and MP2 adds the step to x2c-QZVPPall with diffuse functions, without extrapolating. Whatever the cluster leaves out, such as most of a molecule's binding by dispersion, stays the hybrid's. As a test of the cut, the change from r²SCAN+rVV10 to ωB97M-V in the barrier differs by 0.01 eV between cluster and slab, or 1% of that value.", "zero_point_terms": "They are harmonic, from the vibrations of 17 atoms at and around the reacting bonds, with all the others held. Each is for r²SCAN+rVV10's own states, and needn't suit a method whose value is between others.", "warnings": "The optimiser's points go through the program's interface for dynamics, which can warn of a trajectory's energy whenever the search jumps to an unrelated structure. A real change of electronic state at a given structure shows against its single point, and is then listed as a doubt."}, "known_errors": ["This sort of step missed our check against measurements. Against 4 measured apparent activation energies, of silanes with silica's OH and of water with Al–CH₃, with zero-point terms added, r²SCAN+rVV10 was off by 0.27 eV on average (31% of their mean size), and too low in 2. On the same structures the error was 0.26 eV (30%) in HSE06-D3(BJ), 0.28 eV (33%) in rev-vdW-DF2, 0.48 eV (56%) in RPBE. Of 5 differences over 0.3 eV between those cases, r²SCAN+rVV10 had the right sign in 3, and was off by 0.45 eV (55%) on average. One reference was measured in supercritical CO₂, and one is our slope through two measured rates. No barrier of a metal precursor, or on a nitride, was checked. As a rough test of energies, one molecule's ligand exchanges in r²SCAN+rVV10 released this share of a whole cycle's measured heat, which includes the film's condensation: 72% for Al₂O₃.", "In 97 random steps of this kind, searched with one potential, a second search with twice the tries found a path more than 0.1 eV lower, or one with no barrier, in 16, where barriers averaged 0.9 eV. Three slower ones hadn't ended, and neither search can find a mechanism that wasn't among its routes.", "On our structures, mostly of non-metals, VASP's single points repeated 133 of r²SCAN+rVV10's barriers to 0.008 eV on average (1% of their mean size), and 159 reaction energies to 0.012 eV (1%). A finer k-mesh moved such values by under 0.01 eV on average (under 1%), and by 0.17 eV at most.", "Energies are electronic ones, extrapolated to no smearing, with no zero-point, thermal or entropy terms and no spin–orbit coupling. They hold for this slab and coverage, and the slab's size wasn't varied for this case."], "reacting_bonds": {"site_and_mechanism": "at an NH₂ bonded to one Si, with that group's own hydrogen", "bonds_to_form": ["H137–C161", "In160–N134"], "bonds_to_break": ["N134–H137", "In160–C161"]}, "outcome": "One saddle was found on the path.", "values": [{"quantity": "barrier", "definition": "The energy of the saddle less that of the adsorbed complex. The path itself starts 0.05 eV above the latter, and no barrier between those two was calculated.", "eV": {"r²SCAN+rVV10": 1.33, "CCSD(T) on a cluster": 1.54, "HSE06-D3(BJ)": 1.39, "rev-vdW-DF2": 1.26, "RPBE": 1.34, "ωB97M-V": 1.54}, "agreement": "The slab's 4 methods with dispersion span 0.28 eV, or 21% of r²SCAN+rVV10's value.", "zero_point_term_to_add_eV": {"r²SCAN+rVV10": -0.14}}, {"quantity": "saddle's energy from the gas", "definition": "The energy of the saddle less that of the reactants apart. It's negative where the saddle lies below the gas's level.", "eV": {"r²SCAN+rVV10": 0.25, "CCSD(T) on a cluster": 0.44, "HSE06-D3(BJ)": 0.24, "rev-vdW-DF2": 0.38, "RPBE": 1.25, "ωB97M-V": 0.47}, "agreement": "The slab's 4 methods with dispersion agree on the sign, and span 0.23 eV, or 92% of r²SCAN+rVV10's value. RPBE, without dispersion, has the same sign as r²SCAN+rVV10.", "zero_point_term_to_add_eV": {"r²SCAN+rVV10": -0.06}}, {"quantity": "reverse barrier", "definition": "The energy of the saddle less that of the path's end.", "eV": {"r²SCAN+rVV10": 1.28, "CCSD(T) on a cluster": 1.49, "HSE06-D3(BJ)": 1.32, "rev-vdW-DF2": 1.29, "RPBE": 1.45, "ωB97M-V": 1.46}, "agreement": "The slab's 4 methods with dispersion span 0.18 eV, or 14% of r²SCAN+rVV10's value.", "zero_point_term_to_add_eV": {"r²SCAN+rVV10": -0.11}}, {"quantity": "adsorption energy", "definition": "The energy of the adsorbed complex less that of the reactants apart. It's negative where the gas binds, before it reacts. Only places near the reacting sites were searched.", "eV": {"r²SCAN+rVV10": -1.08, "CCSD(T) on a cluster": -1.1, "HSE06-D3(BJ)": -1.15, "rev-vdW-DF2": -0.88, "RPBE": -0.1, "ωB97M-V": -1.07}, "agreement": "The slab's 4 methods with dispersion agree on the sign, and span 0.27 eV, or 25% of r²SCAN+rVV10's value. RPBE, without dispersion, has the same sign as r²SCAN+rVV10.", "zero_point_term_to_add_eV": {"r²SCAN+rVV10": 0.07}}, {"quantity": "reaction energy", "definition": "The energy of the products apart less that of the reactants apart. It's negative where the step releases energy. The surface after was relaxed from this path's end, and may not be in its lowest form.", "eV": {"r²SCAN+rVV10": -0.83, "CCSD(T) on a cluster": -0.85, "HSE06-D3(BJ)": -0.89, "rev-vdW-DF2": -0.78, "RPBE": -0.36, "ωB97M-V": -0.79}, "agreement": "The slab's 4 methods with dispersion agree on the sign, and span 0.11 eV, or 13% of r²SCAN+rVV10's value. RPBE, without dispersion, has the same sign as r²SCAN+rVV10.", "zero_point_term_to_add_eV": {"r²SCAN+rVV10": 0.01}}, {"quantity": "reaction energy to the lowest product found", "definition": "The same equation's energy, to the lowest product of a separate search over sites and conformers, which a learned potential proposed and DFT relaxed. No path to that product was calculated. This case's series take this value. Its route or site, before it relaxed: at an NH bonded to two Si, with that group's own hydrogen, from a start that also touches an NH₂ bonded to one Si. In it N101 is bonded to Si89, Si65 and In160; N153 is bonded to H156, H159, Si93 and In160; In160 is bonded to N101, C161, C169, N134 and N153. It's the lower of the two in r²SCAN+rVV10, but in RPBE the product of the plain reaction energy lies lower.", "eV": {"r²SCAN+rVV10": -1.27, "HSE06-D3(BJ)": -1.27, "rev-vdW-DF2": -0.98, "RPBE": -0.05, "ωB97M-V": -1.22}, "agreement": "The slab's 4 methods with dispersion agree on the sign, and span 0.29 eV, or 23% of r²SCAN+rVV10's value. RPBE, without dispersion, has the same sign as r²SCAN+rVV10."}, {"quantity": "reaction energy before anything leaves", "definition": "The energy of the path's end less that of the reactants apart.", "eV": {"r²SCAN+rVV10": -1.03, "CCSD(T) on a cluster": -1.05, "HSE06-D3(BJ)": -1.08, "rev-vdW-DF2": -0.92, "RPBE": -0.2, "ωB97M-V": -0.99}, "agreement": "The slab's 4 methods with dispersion agree on the sign, and span 0.16 eV, or 16% of r²SCAN+rVV10's value. RPBE, without dispersion, has the same sign as r²SCAN+rVV10.", "zero_point_term_to_add_eV": {"r²SCAN+rVV10": 0.05}}, {"quantity": "desorption energy of what leaves", "definition": "The energy of the products apart less that of the path's end. It includes the surface's relaxation afterwards, and no barrier to it was searched for.", "eV": {"r²SCAN+rVV10": 0.2, "CCSD(T) on a cluster": 0.2, "HSE06-D3(BJ)": 0.19, "rev-vdW-DF2": 0.14, "RPBE": -0.16, "ωB97M-V": 0.21}, "agreement": "The slab's 4 methods with dispersion agree on the sign, and span 0.07 eV, or 35% of r²SCAN+rVV10's value. RPBE, without dispersion, has the opposite sign to r²SCAN+rVV10.", "zero_point_term_to_add_eV": {"r²SCAN+rVV10": -0.04}}], "rate_constants": {"about": "log₁₀ of rates in s⁻¹ over one saddle at one site, by harmonic transition-state theory. Each takes its method's energies, and r²SCAN+rVV10's quantum vibrations of the atoms that the zero-point terms cover, with those under 50 cm⁻¹ raised to that. The spread is that of the methods with dispersion. It isn't the whole error, since tunnelling, other paths, anharmonic motion and the other atoms' entropy are left out. None is given where a barrier is too low for the theory, or from a molecule that the method binds by under 3kT. They haven't been checked against measurements, and aren't rates of growth or etching.", "tables": [{"of": "From the gas over the saddle. It's for a free site and an ideal gas at 1 Torr, and holds while adsorbed molecules mostly desorb again. None is given where they would mostly fill the site.", "rates": [{"celsius": 100, "log10_per_second": {"r²SCAN+rVV10": null, "CCSD(T) on a cluster": null, "HSE06-D3(BJ)": null, "rev-vdW-DF2": -5.1, "RPBE": -16.9, "ωB97M-V": -6.3}}, {"celsius": 200, "log10_per_second": {"r²SCAN+rVV10": -2.8, "CCSD(T) on a cluster": -4.8, "HSE06-D3(BJ)": -2.7, "rev-vdW-DF2": -4.1, "RPBE": -13.4, "ωB97M-V": -5.1}, "spread_in_decades": 2.4}, {"celsius": 300, "log10_per_second": {"r²SCAN+rVV10": -2.4, "CCSD(T) on a cluster": -4.0, "HSE06-D3(BJ)": -2.3, "rev-vdW-DF2": -3.5, "RPBE": -11.2, "ωB97M-V": -4.3}, "spread_in_decades": 2.0}, {"celsius": 400, "log10_per_second": {"r²SCAN+rVV10": -2.1, "CCSD(T) on a cluster": -3.5, "HSE06-D3(BJ)": -2.0, "rev-vdW-DF2": -3.0, "RPBE": -9.5, "ωB97M-V": -3.7}, "spread_in_decades": 1.7}]}, {"of": "From the adsorbed complex over the saddle. The molecule can desorb instead, so this doesn't rank gases by how readily they react.", "rates": [{"celsius": 100, "log10_per_second": {"r²SCAN+rVV10": -3.4, "CCSD(T) on a cluster": -6.2, "HSE06-D3(BJ)": -4.2, "rev-vdW-DF2": -2.5, "RPBE": null, "ωB97M-V": -6.3}, "spread_in_decades": 3.8}, {"celsius": 200, "log10_per_second": {"r²SCAN+rVV10": 0.0, "CCSD(T) on a cluster": -2.2, "HSE06-D3(BJ)": -0.6, "rev-vdW-DF2": 0.8, "RPBE": null, "ωB97M-V": -2.2}, "spread_in_decades": 3.0}, {"celsius": 300, "log10_per_second": {"r²SCAN+rVV10": 2.3, "CCSD(T) on a cluster": 0.4, "HSE06-D3(BJ)": 1.8, "rev-vdW-DF2": 2.9, "RPBE": null, "ωB97M-V": 0.4}, "spread_in_decades": 2.5}, {"celsius": 400, "log10_per_second": {"r²SCAN+rVV10": 3.9, "CCSD(T) on a cluster": 2.3, "HSE06-D3(BJ)": 3.4, "rev-vdW-DF2": 4.4, "RPBE": null, "ωB97M-V": 2.3}, "spread_in_decades": 2.1}]}, {"of": "Backwards from the path's end over the saddle. The molecule can desorb instead, so this doesn't rank gases by how readily they react.", "rates": [{"celsius": 100, "log10_per_second": {"r²SCAN+rVV10": -4.3, "CCSD(T) on a cluster": -7.1, "HSE06-D3(BJ)": -4.9, "rev-vdW-DF2": null, "RPBE": null, "ωB97M-V": -6.7}}, {"celsius": 200, "log10_per_second": {"r²SCAN+rVV10": -1.0, "CCSD(T) on a cluster": -3.2, "HSE06-D3(BJ)": -1.5, "rev-vdW-DF2": null, "RPBE": null, "ωB97M-V": -2.9}}, {"celsius": 300, "log10_per_second": {"r²SCAN+rVV10": 1.1, "CCSD(T) on a cluster": -0.7, "HSE06-D3(BJ)": null, "rev-vdW-DF2": null, "RPBE": null, "ωB97M-V": -0.4}}]}]}, "states": {"about": "All of these are r²SCAN+rVV10's, unless a key names another method. An atom's number is its place in the cell, and a bonded neighbour is any atom within about 1.3 times the sum of the covalent radii, which at a saddle can be a mere contact. Energies count from the surface before the step, with any arriving gas far away. An imaginary wavenumber is from DFT's curvature along a direction that the optimiser's model gave, so its size is a lower limit. Stiff vibrations are the harmonic ones above 1300 cm⁻¹, of the atoms around the reacting bonds alone. A slab's gap and edges are those of the whole thin slab at its k-points, surface states and underside included, so they aren't the material's own. Where a molecule has no bound empty level, its LUMO is a state of its box. The dipole is the whole cell's, and is positive where its positive end is on top.", "in_order": [{"state": "the surface before the step", "is": "a minimum", "lengths_Å": {"N134–H137": 1.01}, "stiff_vibrations_per_cm": [1536, 3525, 3624], "bonded_neighbours_Å": {"N134": "H140 1.01, H137 1.01, Si86 1.73", "H137": "N134 1.01"}, "bader_charges_e": {"N134": -1.57, "H137": 0.36}, "gap_eV": {"r²SCAN+rVV10": 3.73, "HSE06-D3(BJ)": 4.21}, "band_edges_from_the_vacuum_eV": {"r²SCAN+rVV10": {"highest_filled": -4.25, "lowest_empty": -0.52}, "HSE06-D3(BJ)": {"highest_filled": -4.84, "lowest_empty": -0.63}}, "dipole_e_Å": 0.76}, {"state": "the arriving gas", "is": "a molecule of InC₃H₉", "lengths_Å": {"In160–C161": 2.17}, "bonded_neighbours_Å": {"In160": "C161 2.17, C165 2.17, C169 2.17", "C161": "H164 1.09, H163 1.09, H162 1.09, In160 2.17"}, "bader_charges_e": {"In160": 1.23, "C161": -0.38}, "homo_lumo_gap_eV": {"r²SCAN+rVV10": 4.75, "HSE06-D3(BJ)": 5.39}}, {"state": "the adsorbed complex", "is": "a minimum off the path, the lowest that was found with the gas whole, which may lie at another site", "energy_eV": -1.08, "lengths_Å": {"In160–C161": 2.19, "In160–N134": 2.37, "In160–H140": 2.69}, "bonded_neighbours_Å": {"N134": "H140 1.02, H137 1.02, Si86 1.76, In160 2.37", "H140": "N134 1.02", "In160": "C165 2.19, C161 2.19, C169 2.20, N134 2.37", "C161": "H162 1.09, H164 1.09, H163 1.09, In160 2.19"}, "bader_charges_e": {"N134": -1.54, "H140": 0.37, "In160": 1.3, "C161": -0.37, "sum over the atoms from the gas": -0.11}, "gap_eV": {"r²SCAN+rVV10": 3.99, "HSE06-D3(BJ)": 4.57}, "dipole_e_Å": 0.06}, {"state": "the path's start", "is": "a minimum", "energy_eV": -1.03, "lengths_Å": {"H137–C161": 2.81, "In160–N134": 2.37, "N134–H137": 1.02, "In160–C161": 2.2}}, {"state": "the saddle", "is": "a saddle", "energy_eV": 0.25, "lengths_Å": {"H137–C161": 1.44, "In160–N134": 2.21, "N134–H137": 1.32, "In160–C161": 2.48}, "angles_deg": {"N134–H137–C161": 166, "In160–C161–H137": 56, "H137–N134–In160": 66, "C161–In160–N134": 71}, "imaginary_wavenumber_per_cm": 1453, "bonded_neighbours_Å": {"N134": "H140 1.02, H137 1.32, Si86 1.73, In160 2.21", "H137": "N134 1.32, In160 2.06", "In160": "H137 2.06, C169 2.16, C165 2.16, C161 2.48, N134 2.21", "C161": "H163 1.09, H164 1.10, H162 1.10, In160 2.48"}, "bader_charges_e": {"N134": -1.71, "H137": 0.38, "In160": 1.36, "C161": -0.42}, "gap_eV": {"r²SCAN+rVV10": 3.63, "HSE06-D3(BJ)": 4.17}, "dipole_e_Å": 0.57}, {"state": "the path's end", "is": "a minimum", "energy_eV": -1.03, "lengths_Å": {"H137–C161": 1.09, "In160–N134": 2.05, "N134–H137": 3.1, "In160–C161": 3.27}, "bonded_neighbours_Å": {"N134": "H140 1.02, Si86 1.71, In160 2.05", "H137": "C161 1.09", "In160": "N134 2.05, C169 2.16, C165 2.17", "C161": "H164 1.09, H137 1.09, H163 1.09, H162 1.09"}, "bader_charges_e": {"N134": -1.75, "H137": 0.03, "In160": 1.35, "C161": -0.02}, "gap_eV": {"r²SCAN+rVV10": 3.35, "HSE06-D3(BJ)": 3.96}, "dipole_e_Å": 0.73}, {"state": "the surface after the step", "is": "a minimum", "lengths_Å": {"In160–N134": 2.04}, "bonded_neighbours_Å": {"N134": "H140 1.02, Si86 1.71, In160 2.04", "In160": "N134 2.04, C169 2.16, C165 2.16"}, "bader_charges_e": {"N134": -1.76, "In160": 1.33}, "gap_eV": {"r²SCAN+rVV10": 3.22, "HSE06-D3(BJ)": 3.92}, "band_edges_from_the_vacuum_eV": {"r²SCAN+rVV10": {"highest_filled": -4.26, "lowest_empty": -1.04}, "HSE06-D3(BJ)": {"highest_filled": -4.84, "lowest_empty": -0.92}}, "dipole_e_Å": 0.75}, {"state": "the leaving gas", "is": "a molecule of CH₄", "lengths_Å": {"H137–C161": 1.09}, "bonded_neighbours_Å": {"H137": "C161 1.09", "C161": "H164 1.09, H137 1.09, H163 1.09, H162 1.09"}, "bader_charges_e": {"H137": -0.01, "C161": 0.02}, "homo_lumo_gap_eV": {"r²SCAN+rVV10": 9.73, "HSE06-D3(BJ)": 10.18}}]}, "structures": {"about": "Positions in Å of the reacting groups and the atoms that hold them, with the vacuum along +z. The slab is periodic in its plane, so two bonded atoms may be printed a cell apart. The minima and saddles are r²SCAN+rVV10's.", "the path's start": "Si86 1.54 9.83 13.00; N134 1.97 8.91 14.44; H137 2.98 8.75 14.43; H140 1.58 7.97 14.33; In160 1.88 9.26 16.78; C161 4.06 9.47 16.92; H162 4.39 9.55 17.96; H163 4.43 10.35 16.39; H164 4.55 8.59 16.49; C165 1.09 7.26 17.18; H166 0.96 7.08 18.25; H167 1.78 6.50 16.80; H168 0.12 7.11 16.69; C169 0.58 10.94 17.30; H170 0.29 10.82 18.35; H171 1.08 11.91 17.22; H172 -0.33 10.96 16.71", "the saddle": "Si86 1.53 9.81 13.03; N134 1.93 8.92 14.46; H137 2.97 8.90 15.28; H140 1.70 7.94 14.30; In160 1.43 9.35 16.58; C161 3.85 8.85 16.42; H162 3.72 8.59 17.48; H163 4.46 9.76 16.39; H164 4.44 8.02 16.00; C165 0.41 7.58 17.30; H166 0.12 7.67 18.35; H167 1.09 6.73 17.19; H168 -0.48 7.40 16.70; C169 1.52 11.38 17.29; H170 2.01 11.38 18.27; H171 2.11 12.01 16.62; H172 0.53 11.82 17.41", "the path's end": "Si86 1.53 9.80 13.04; N134 2.00 8.94 14.44; H137 4.22 7.61 16.15; H140 1.78 7.95 14.33; In160 1.68 9.47 16.40; C161 4.62 8.17 17.00; H162 3.94 8.10 17.85; H163 4.76 9.21 16.71; H164 5.58 7.74 17.28; C165 0.92 7.76 17.49; H166 0.96 7.89 18.57; H167 1.50 6.88 17.20; H168 -0.12 7.58 17.20; C169 2.10 11.43 17.20; H170 2.96 11.37 17.88; H171 2.32 12.17 16.43; H172 1.25 11.77 17.78"}, "run_times": ["search for the step's paths with the learned potential PET-MAD and D3(BJ) (172 atoms): 7,648 s on 16 vCPUs (AMD EPYC).", "first guesses at the step's saddles with the learned potential PET-MAD and D3(BJ) (172 atoms): 588 s on 16 vCPUs (AMD EPYC).", "searches for saddles and their ends with a learned potential, and not DFT, 3 runs (172 atoms): 40 to 414 s each on one shared H100.", "turning groups about their bonds, with no energies: 5 s on 4 vCPUs (AMD EPYC).", "relaxations with a learned potential, and not DFT, 2 runs (167 to 172 atoms): 52 to 115 s each on one shared H100.", "checks of the proposed structures with the learned potential PET-MAD and D3(BJ), 2 runs (172 atoms): 58 to 284 s each on 8 vCPUs (AMD EPYC, Intel Xeon).", "r²SCAN+rVV10 relaxation in our DFT code, with the learned potential PET-MAD choosing the steps, 11 runs (159 to 172 atoms): 33 to 101 s each on 16 vCPUs (AMD EPYC).", "r²SCAN+rVV10 single point in our DFT code, with a search for lower electronic states, 14 runs (159 to 172 atoms): 46 to 107 s each on 16 vCPUs (AMD EPYC, Intel Xeon).", "r²SCAN+rVV10 relaxation of a molecule in our DFT code, with the learned potential PET-MAD choosing the steps, 3 runs (5 to 13 atoms): 16 to 25 s each on 8 vCPUs (AMD EPYC).", "r²SCAN+rVV10 single point of a molecule in our DFT code, with a search for lower electronic states, 3 runs (5 to 13 atoms): 18 to 24 s each on 8 vCPUs (AMD EPYC).", "r²SCAN+rVV10 search for saddles and their ends in our DFT code, with the learned potential PET-MAD choosing the steps (172 atoms): 1,264 s on 16 vCPUs (AMD EPYC).", "search for the lowest product with the learned potential PET-MAD and D3(BJ) (172 atoms): 968 s on 16 vCPUs (AMD EPYC).", "rev-vdW-DF2 single point in our DFT code, with a search for lower electronic states, 2 runs (159 to 167 atoms): 39 to 61 s each on 16 vCPUs (AMD EPYC).", "RPBE single point in our DFT code, with a search for lower electronic states, 2 runs (159 to 167 atoms): 32 to 43 s each on 16 vCPUs (AMD EPYC, Intel Xeon).", "HSE06-D3(BJ) single point in our DFT code, with a search for lower electronic states, 2 runs (159 to 167 atoms): 13 to 20 s each on one H200.", "ωB97M-V single point in our DFT code, with a search for lower electronic states, 2 runs (159 to 167 atoms): 23 to 33 s each on one H200.", "rev-vdW-DF2 single point of a molecule in our DFT code, with a search for lower electronic states, 2 runs (5 to 13 atoms): 17 to 30 s each on 8 vCPUs (AMD EPYC).", "RPBE single point of a molecule in our DFT code, with a search for lower electronic states, 2 runs (5 to 13 atoms): 11 to 18 s each on 8 vCPUs (AMD EPYC).", "HSE06-D3(BJ) single point of a molecule in our DFT code, with a search for lower electronic states, 2 runs (5 to 13 atoms): 20 to 39 s each on 8 vCPUs (AMD EPYC).", "ωB97M-V single point of a molecule in our DFT code, with a search for lower electronic states, 2 runs (5 to 13 atoms): 45 to 93 s each on 8 vCPUs (AMD EPYC).", "rev-vdW-DF2 single points on 4 structures in our DFT code, with a search for lower electronic states (172 atoms): 259 s on 16 vCPUs (AMD EPYC).", "RPBE single points on 4 structures in our DFT code, with a search for lower electronic states (172 atoms): 153 s on 16 vCPUs (Intel Xeon).", "HSE06-D3(BJ) single points on 4 structures in our DFT code, with a search for lower electronic states (172 atoms): 69 s on one H200.", "ωB97M-V single points on 4 structures in our DFT code, with a search for lower electronic states (172 atoms): 86 s on one H200.", "r²SCAN+rVV10 force constants by finite differences in our DFT code, 5 runs (159 to 172 atoms): 188 to 1,157 s each on 16 vCPUs (AMD EPYC, Intel Xeon).", "r²SCAN+rVV10 force constants by finite differences in our DFT code, 2 runs (5 to 13 atoms): 88 to 418 s each on 8 vCPUs (AMD EPYC).", "single points of a molecule or a capped cluster in HSE06-D3(BJ), ωB97M-V, r²SCAN+rVV10, in a triple-zeta basis, in our DFT code, 7 runs (5 to 20 atoms): 5 to 15 s each on 8 vCPUs (AMD EPYC, Intel Xeon).", "CCSD(T) of a molecule or a capped cluster in a triple-zeta basis, with MP2 in a quadruple-zeta one, in our DFT code, 3 runs (5 to 13 atoms): 5 to 46 s each on 8 vCPUs (AMD EPYC, Intel Xeon).", "CCSD(T) of a molecule or a capped cluster in a triple-zeta basis, with MP2 in a quadruple-zeta one, in our DFT code, 4 runs (15 to 20 atoms): 35 to 117 s each on 16 vCPUs (AMD EPYC, Intel Xeon)."]}